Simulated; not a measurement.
{"formula": "K2TeSe3", "space_group": "P2_1/c", "property": "spin–orbit splittings at the band edges", "method": {"name": "r²SCAN with spin–orbit coupling", "program": "dft", "known_error": "In our tests on 11 semiconductors with no atom heavier than tellurium, r²SCAN's split-off energies were typically 5% under the measured ones (in Carrier and Wei, arXiv:cond-mat/0403409), while its gaps are usually too narrow, and its spin splittings have had only one test against measurement (Sakano et al., arXiv:1205.3005)."}, "notes": ["The bands, and so the gap, were made self-consistent with spin–orbit coupling, with no atom moved.", "The crystal has an inversion, which with time reversal keeps every level twofold, so no band's spins are split.", "Coordinates of k are in the reciprocal axes of the conventional cell.", "The remaining notes are on the crystal's structure and ground state.", "The gap in r²SCAN+rVV10 is typically 20 to 30% too narrow, by our tests."], "structure": {"cell": {"a": 10.028, "b": 6.551, "c": 13.052, "beta": 105.22}, "sites": [["K", "4e", 0.0095, 0.2449, 0.1253], ["K", "4e", 0.3349, 0.2371, 0.4508], ["Te", "4e", 0.2868, 0.718, 0.1659], ["Se", "4e", 0.0278, 0.7424, 0.1319], ["Se", "4e", 0.3238, 0.7368, 0.4844], ["Se", "4e", 0.3441, 0.1513, 0.7032]], "relaxed_in": "r²SCAN+rVV10", "starting_structure": "a calculated one from the Materials Project"}, "values": {"r²SCAN_gap_without_the_coupling_eV": 2.03, "r²SCAN_gap_with_the_coupling_eV": 1.95, "valence_top_at": "Γ", "conduction_bottom_at": "near k = (0.5, 0.46, 0)", "valence_spin_splitting_meV": 0, "valence_spin_splitting_coefficient_α_eV_Å": 0, "conduction_spin_splitting_meV": 0, "conduction_spin_splitting_coefficient_α_eV_Å": 0}, "ground_state": {"method": "r²SCAN+rVV10", "program": "dft", "energy_above_hull_meV_per_atom": 8, "magnetic_order": "none"}, "notes_on_the_results": {"notes": ["Without the coupling, neither edge is a threefold level that lies clear of the other bands, so no split-off energy is given."]}, "run_times": {"this_property": ["r²SCAN single point, 2 runs (24 atoms): 18 s (12 k-points) and 41 s (50 k-points) on 4 vCPUs.", "r²SCAN single point with band energies, 3 runs (24 atoms, 12 k-points): from 52 s (bands at 47 k-points) to 2.8 min (bands at 44 k-points) on 4 vCPUs, summing to 4.9 min.", "r²SCAN+SOC single point with band energies (24 atoms, 12 k-points, with a search for the band edges over many further k-points): 31 s on 16 vCPUs (AMD EPYC).", "Together these used 32 vCPU-minutes."]}}